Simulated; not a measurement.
{"formula": "V3Ru5", "space_group": "Pbam", "property": "relaxed structure and formation energy", "method": {"name": "r²SCAN", "program": "dft", "known_error": "On alloys and other crystals with few anions or none in our tests, it missed measured formation enthalpies by 0.05 eV per atom and volumes by 1.5% on average. Its competing phases and elements may have used any of our builds. Put on one zero, their energies agreed within 0.13 meV per atom in nine of ten, but about one magnetic run in fifty ended in another state."}, "notes": ["A learned potential took the relaxation's first steps, and DFT finished it. No distortion of lower symmetry was looked for, except any that an order of spins or orbitals brings, so the crystal may be unstable against one.", "The hull is built from a list of measured and predicted phases of these elements, in the same method. Most of those were relaxed by a learned potential and then loosely by DFT, which in a few left the potential's cell as it was.", "In our tests the cohesive energies of 22 transition metals missed by 0.4 eV per atom on average, and a compound carries its elements' errors in proportion.", "The states at the Fermi level are averaged over about 0.1 eV.", "A label such as V1 counts that element's sites, in the structure's order.", "The formation energy is relative to bcc V and hcp Ru."], "structure": {"cell": {"a": 5.202, "b": 10.064, "c": 4.111}, "sites": [["V", "2a", 0, 0, 0], ["V", "4h", 0.1477, 0.359, 0.5], ["Ru", "2c", 0, 0.5, 0], ["Ru", "4g", 0.1346, 0.7699, 0], ["Ru", "4h", 0.1746, 0.109, 0.5]], "relaxed_in": "r²SCAN", "before_relaxation": {"source": "a guess, made by putting other elements into another crystal's structure, and relaxing or resizing it with learned potentials", "space_group": "Pbam", "cell": {"a": 5.236, "b": 10.063, "c": 4.11}, "sites": [["V", "2a", 0, 0, 0], ["V", "4h", 0.1464, 0.3596, 0.5], ["Ru", "2c", 0, 0.5, 0], ["Ru", "4g", 0.1361, 0.7692, 0], ["Ru", "4h", 0.1715, 0.1093, 0.5]]}}, "values": {"formation_energy_eV_per_atom": -0.29, "energy_above_hull_meV_per_atom": 0, "cohesive_energy_eV_per_atom": 5.98, "band_gap_eV": 0.0, "states_at_fermi_level_per_eV_per_atom": 0.37, "unenhanced_sommerfeld_coefficient_mJ_per_K2_per_mol_of_atoms": 0.86, "density_g_per_cm3": 10.16, "volume_Å3_per_atom": 13.45, "magnetic_order": "none", "dimensions_of_bonding": 3, "is_polar": false, "nearest_neighbours_Å": {"V–Ru": 2.42}, "neighbours": {"V1": "8 Ru (2 at 2.42, 4 at 2.50 and 2 at 2.60 Å) and 4 V at 3.10 Å", "V2": "10 Ru at 2.48 to 2.84 Å and 3 V (2 at 3.10 and 1 at 3.23 Å)", "Ru1": "6 V (2 at 2.60 and 4 at 2.61 Å) and 8 Ru (2 at 2.81, 4 at 2.88 and 2 at 3.00 Å)", "Ru2": "5 V (1 at 2.42, 2 at 2.51 and 2 at 2.84 Å) and 8 Ru at 2.63 to 3.00 Å", "Ru3": "6 V at 2.48 to 2.76 Å and 7 Ru (2 at 2.80, 1 at 2.85 and 4 at 2.88 Å)"}, "lowest_mixture_of_other_formulas": [{"formula": "VRu", "space_group": "Pmma", "share_of_atoms": 0.75, "formation_energy_eV_per_atom": -0.318, "structure_is_from": "OQMD"}, {"formula": "Ru", "share_of_atoms": 0.25}], "energy_above_that_mixture_meV_per_atom": -52}, "notes_on_the_results": {"notes": ["Learned potentials relaxed some other structures of this formula and put them higher, and DFT didn't calculate them. The nearest is in space group Cmmm, and is estimated to lie about 70 meV per atom higher.", "The relaxed crystal is itself among the listed phases, one built by analogy with a form of Ru₅Si₃.", "No lower state came from starting with parallel spins."]}, "run_times": {"relaxation_and_ground_state": ["The learned potential PET-OMat, first guess at the structure, which DFT may not use (16 atoms): 12 s on 4 vCPUs (AMD EPYC).", "r²SCAN single point, 2 runs (16 atoms): 14 s (168 k-points, light settings) and 31 s (48 k-points, spin-polarised) on 4 vCPUs.", "r²SCAN single point, 3 runs (16 atoms): from 6 s (168 k-points, spin-polarised, light settings) to 12 s (432 k-points) on 16 vCPUs, summing to 29 s.", "r²SCAN relaxation (16 atoms, 180 k-points, 5 steps): 11 s on 16 vCPUs (AMD EPYC).", "r²SCAN single point with band energies (16 atoms, 210 k-points, bands at 197 k-points): 13 s on 16 vCPUs (AMD EPYC).", "Together these used 18 vCPU-minutes."]}}